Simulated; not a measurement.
{"formula": "InMoSbO6", "space_group": "P4_2nm", "property": "magnetic ground state among collinear orders", "method": {"name": "r²SCAN", "program": "dft", "known_error": "On insulators without a U in our tests, it told rightly whether a magnet has a net moment or is an antiferromagnet in 124 of 135, missed measured ordered moments by 0.4 μB on average, and gave an order to 9 of 22 that really have none. Its competing phases and elements may have used one too. Put on one zero, their energies agreed within 0.13 meV per atom in nine of ten, but about one magnetic run in fifty ended in another state."}, "notes": ["The moments are spins alone, and a site's is that within a sphere whose radius is about 0.4 of its atom's shortest bond. That holds only a third to three quarters of a 4d or 5d ion's spin.", "A label such as O3 counts that element's sites, in the structure's order.", "The values with spin–orbit coupling rest on a further run, with no atom moved and the spins started along c. All the others leave it out."], "caution": "Some of these results are doubtful; see the notes after them.", "values": {"magnetic_order": "antiferromagnetic", "kind_of_order_is_decided_in_this_method": true, "net_moment_μB_per_formula_unit": 0.0, "site_moments_μB": {"Mo": [1.06, -1.06], "O3": [0.04, -0.04, 0.0]}, "with_spin_orbit": {"sizes_of_spin_moments_μB": {"Mo": 1.06}}, "without_it_on_the_same_k_points": {"sizes_of_spin_moments_μB": {"Mo": 1.06}}, "list_of_orders": [{"order": "the ground state's order (spins opposed in half of the Mo–Mo pairs at 4.74 Å and half at 5.86 Å)", "energy_meV_per_magnetic_atom": -12.5}, {"order": "spins opposed in all of the Mo–Mo pairs at 4.74 Å and half at 5.86 Å", "energy_meV_per_magnetic_atom": -8.7}, {"order": "spins opposed in none of the Mo–Mo pairs at 4.74 Å and all at 5.86 Å", "energy_meV_per_magnetic_atom": -6.2}, {"order": "spins opposed in none of the Mo–Mo pairs at 4.74 Å and half at 5.86 Å", "energy_meV_per_magnetic_atom": -3.8}, {"order": "parallel spins", "energy_meV_per_magnetic_atom": 0}]}, "structure": {"cell": {"a": 4.741, "c": 9.609}, "sites": [["In", "2a", 0, 0, 0], ["Mo", "2a", 0, 0, 0.3323], ["Sb", "2a", 0, 0, 0.6665], ["O", "4c", 0.1843, 0.1843, 0.5017], ["O", "4c", 0.2004, 0.2004, 0.8227], ["O", "4c", 0.2033, 0.2033, 0.1733]], "relaxed_in": "r²SCAN", "starting_structure": "a calculated one from the Alexandria database"}, "ground_state": {"method": "r²SCAN", "program": "dft", "energy_above_hull_meV_per_atom": 65}, "notes_on_the_results": {"notes": ["By their coarse meshes of k-points, the list's energies can be several meV off.", "Spins are opposed in half of the Mo–Mo pairs at 4.74 Å and in half at 5.86 Å. The spins form (100) layers 2.4 Å apart, two up and two down.", "This is the lowest state found from eight collinear starts. The list's distances and energies, per Mo, are from rougher runs with fewer k-points, on the structure to which parallel spins first relaxed. With the two compared states relaxed and with the full k-points, this state lies 11.5 meV per Mo below parallel spins. The list leaves out the state without moments, which lies at +539.", "Parallel spins gain 8.5 meV per Mo by a distortion that changes the crystal's symmetry, to which an opposed order led, and the comparison allows for that.", "In its magnetic order, a distortion strains the crystal by up to 0.6% and shifts atoms by up to 0.03 Å, which is averaged out in the structure that is given. Before that averaging, Mo has 6 O (3 at 2.01, 1 at 2.02 and 2 at 2.08 Å).", "Without a U, the gap in r²SCAN of a compound with moments on an open d shell can be several times too narrow."]}}